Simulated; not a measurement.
{"series": "Ions by the loss of I from GeBrₙI, in the gas", "what_changes": "the number of Br ligands, n", "about": "These values are gathered from the members' own records, and the series may have further members that aren't given here. A pair of members is compared in the methods that have both. The methods disagree on it if two put it in opposite orders, each by more than any stated margin, and it's otherwise too close to tell if one is within that margin. Signs are counted likewise. A percentage is null where the mean size is within the margin. Agreement between methods doesn't show that they're right.", "quantities": [{"quantity": "the threshold at 0 K of dissociative attachment, with the electron on what is lost, in eV", "methods_and_checks": ["A threshold is the least energy that an electron has to bring for the parts at rest, with no barrier or resonance calculated, and a negative one means that the step gives out energy. Single points in PySCF, in a triple-zeta basis with diffuse functions (quadruple zeta for CCSD(T)), on ωB97X-D3(BJ) structures, with a shared spin–orbit shift and, unless the value is vertical, zero-point energy. A member may never have been made. Each ion has the lowest form that any start reached. Other isomers weren't searched for, and may lie lower. Thresholds of attachment aren't checked against measurements."], "members": [{"member": "e⁻ + GeI → Ge + I⁻", "note": "One determinant may give only part of the spin–orbit lowering of the free Ge, so thresholds that produce it may be too high.", "ωB97M-V": -0.15, "PBE0-D3(BJ)": 0.01, "r²SCAN-D4": 0.02, "B2GP-PLYP-D3(BJ)": 0.0, "CCSD(T)": -0.16}, {"member": "e⁻ + GeBrI → GeBr + I⁻", "ωB97M-V": -0.31, "PBE0-D3(BJ)": -0.17, "r²SCAN-D4": -0.21, "B2GP-PLYP-D3(BJ)": -0.14, "CCSD(T)": -0.29}, {"member": "e⁻ + GeBr2I → GeBr2 + I⁻", "ωB97M-V": -2.16, "PBE0-D3(BJ)": -1.93, "r²SCAN-D4": -1.93, "B2GP-PLYP-D3(BJ)": -1.98, "CCSD(T)": -2.13}, {"member": "e⁻ + GeBr3I → GeBr3 + I⁻", "ωB97M-V": -0.61, "PBE0-D3(BJ)": -0.57, "r²SCAN-D4": -0.69, "B2GP-PLYP-D3(BJ)": -0.46, "CCSD(T)": -0.53}], "agreement": {"margin": 0.05, "all methods": {"on_each_member's_sign": {"agree": 3, "disagree": 0, "too_close_to_tell": 1}, "on_each_pair's_order": {"agree": 6, "disagree": 0}}, "PBE0-D3(BJ) against ωB97M-V": {"on_each_member's_sign": {"agree": 3, "disagree": 0, "too_close_to_tell": 1}, "on_each_pair's_order": {"agree": 6, "disagree": 0}, "mean_difference": 0.143, "mean_absolute_difference_as_percent_of_the_mean_size": 17.6, "mean_absolute_difference_in_changes_between_members_as_percent_of_their_mean_size": 9.3}, "r²SCAN-D4 against ωB97M-V": {"on_each_member's_sign": {"agree": 3, "disagree": 0, "too_close_to_tell": 1}, "on_each_pair's_order": {"agree": 6, "disagree": 0}, "mean_difference": 0.105, "mean_absolute_difference_as_percent_of_the_mean_size": 18.0, "mean_absolute_difference_in_changes_between_members_as_percent_of_their_mean_size": 15.8}, "B2GP-PLYP-D3(BJ) against ωB97M-V": {"on_each_member's_sign": {"agree": 3, "disagree": 0, "too_close_to_tell": 1}, "on_each_pair's_order": {"agree": 6, "disagree": 0}, "mean_difference": 0.163, "mean_absolute_difference_as_percent_of_the_mean_size": 20.1, "mean_absolute_difference_in_changes_between_members_as_percent_of_their_mean_size": 1.7}, "CCSD(T) against ωB97M-V": {"on_each_member's_sign": {"agree": 4, "disagree": 0}, "on_each_pair's_order": {"agree": 6, "disagree": 0}, "mean_difference": 0.03, "mean_absolute_difference_as_percent_of_the_mean_size": 4.3, "mean_absolute_difference_in_changes_between_members_as_percent_of_their_mean_size": 4.4}}}, {"quantity": "the threshold at 0 K of dissociative ionisation, in eV", "methods_and_checks": ["A threshold is the least energy that an electron has to bring for the parts at rest, with no barrier or resonance calculated, and a negative one means that the step gives out energy. Single points in PySCF, in a triple-zeta basis with diffuse functions (quadruple zeta for CCSD(T)), on ωB97X-D3(BJ) structures, with a shared spin–orbit shift and, unless the value is vertical, zero-point energy. A member may never have been made. Each ion has the lowest form that any start reached. Other isomers weren't searched for, and may lie lower. The check that follows covers only the members that are marked as within it. On 16 measured thresholds of dissociative ionisation (of halomethanes, three hydrides and three carbonyls), ωB97M-V is off by a mean of 0.25 eV (2.1%), which passes the limit of 3% that was set beforehand, as do its trends."], "members": [{"member": "e⁻ + GeI → Ge⁺ + I + 2 e⁻", "ωB97M-V": 10.43, "PBE0-D3(BJ)": 10.8, "r²SCAN-D4": 10.98, "B2GP-PLYP-D3(BJ)": 10.63, "CCSD(T)": 10.57}, {"member": "e⁻ + GeBrI → GeBr⁺ + I + 2 e⁻", "ωB97M-V": 9.87, "PBE0-D3(BJ)": 10.14, "r²SCAN-D4": 10.19, "B2GP-PLYP-D3(BJ)": 10.03, "CCSD(T)": 9.96}, {"member": "e⁻ + GeBr2I → GeBr2⁺ + I + 2 e⁻", "ωB97M-V": 10.4, "PBE0-D3(BJ)": 10.58, "r²SCAN-D4": 10.58, "B2GP-PLYP-D3(BJ)": 10.51, "CCSD(T)": 10.47}, {"member": "e⁻ + GeBr3I → GeBr3⁺ + I + 2 e⁻", "ωB97M-V": 10.44, "PBE0-D3(BJ)": 10.54, "r²SCAN-D4": 10.51, "B2GP-PLYP-D3(BJ)": 10.52, "CCSD(T)": 10.47}], "agreement": {"margin": 0.05, "all methods": {"on_each_member's_sign": {"agree": 4, "disagree": 0}, "on_each_pair's_order": {"agree": 3, "disagree": 0, "too_close_to_tell": 3}}, "PBE0-D3(BJ) against ωB97M-V": {"on_each_member's_sign": {"agree": 4, "disagree": 0}, "on_each_pair's_order": {"agree": 3, "disagree": 0, "too_close_to_tell": 3}, "mean_difference": 0.23, "mean_absolute_difference_as_percent_of_the_mean_size": 2.2, "mean_absolute_difference_in_changes_between_members_as_percent_of_their_mean_size": 51.7}, "r²SCAN-D4 against ωB97M-V": {"on_each_member's_sign": {"agree": 4, "disagree": 0}, "on_each_pair's_order": {"agree": 3, "disagree": 0, "too_close_to_tell": 3}, "mean_difference": 0.28, "mean_absolute_difference_as_percent_of_the_mean_size": 2.7, "mean_absolute_difference_in_changes_between_members_as_percent_of_their_mean_size": 90.8}, "B2GP-PLYP-D3(BJ) against ωB97M-V": {"on_each_member's_sign": {"agree": 4, "disagree": 0}, "on_each_pair's_order": {"agree": 3, "disagree": 0, "too_close_to_tell": 3}, "mean_difference": 0.138, "mean_absolute_difference_as_percent_of_the_mean_size": 1.3, "mean_absolute_difference_in_changes_between_members_as_percent_of_their_mean_size": 23.6}, "CCSD(T) against ωB97M-V": {"on_each_member's_sign": {"agree": 4, "disagree": 0}, "on_each_pair's_order": {"agree": 3, "disagree": 0, "too_close_to_tell": 3}, "mean_difference": 0.0825, "mean_absolute_difference_as_percent_of_the_mean_size": 0.8, "mean_absolute_difference_in_changes_between_members_as_percent_of_their_mean_size": 20.1}}}, {"quantity": "the threshold at 0 K of dissociative attachment, with the electron on what remains, in eV", "methods_and_checks": ["A threshold is the least energy that an electron has to bring for the parts at rest, with no barrier or resonance calculated, and a negative one means that the step gives out energy. Single points in PySCF, in a triple-zeta basis with diffuse functions (quadruple zeta for CCSD(T)), on ωB97X-D3(BJ) structures, with a shared spin–orbit shift and, unless the value is vertical, zero-point energy. A member may never have been made. Each ion has the lowest form that any start reached. Other isomers weren't searched for, and may lie lower. Thresholds of attachment aren't checked against measurements."], "members": [{"member": "e⁻ + GeI → Ge⁻ + I", "ωB97M-V": 1.62, "PBE0-D3(BJ)": 1.67, "r²SCAN-D4": 1.59, "B2GP-PLYP-D3(BJ)": 1.75, "CCSD(T)": 1.5}, {"member": "e⁻ + GeBrI → GeBr⁻ + I", "ωB97M-V": 1.3, "PBE0-D3(BJ)": 1.39, "r²SCAN-D4": 1.33, "B2GP-PLYP-D3(BJ)": 1.45, "CCSD(T)": 1.25}, {"member": "e⁻ + GeBr2I → GeBr2⁻ + I", "ωB97M-V": -0.86, "PBE0-D3(BJ)": -0.61, "r²SCAN-D4": -0.61, "B2GP-PLYP-D3(BJ)": -0.66, "CCSD(T)": -0.83}, {"member": "e⁻ + GeBr3I → GeBr3⁻ + I", "ωB97M-V": -1.56, "PBE0-D3(BJ)": -1.33, "r²SCAN-D4": -1.4, "B2GP-PLYP-D3(BJ)": -1.34, "CCSD(T)": -1.45}], "agreement": {"margin": 0.05, "all methods": {"on_each_member's_sign": {"agree": 4, "disagree": 0}, "on_each_pair's_order": {"agree": 6, "disagree": 0}}, "PBE0-D3(BJ) against ωB97M-V": {"on_each_member's_sign": {"agree": 4, "disagree": 0}, "on_each_pair's_order": {"agree": 6, "disagree": 0}, "mean_difference": 0.155, "mean_absolute_difference_as_percent_of_the_mean_size": 11.6, "mean_absolute_difference_in_changes_between_members_as_percent_of_their_mean_size": 6.3}, "r²SCAN-D4 against ωB97M-V": {"on_each_member's_sign": {"agree": 4, "disagree": 0}, "on_each_pair's_order": {"agree": 6, "disagree": 0}, "mean_difference": 0.103, "mean_absolute_difference_as_percent_of_the_mean_size": 8.8, "mean_absolute_difference_in_changes_between_members_as_percent_of_their_mean_size": 8.3}, "B2GP-PLYP-D3(BJ) against ωB97M-V": {"on_each_member's_sign": {"agree": 4, "disagree": 0}, "on_each_pair's_order": {"agree": 6, "disagree": 0}, "mean_difference": 0.175, "mean_absolute_difference_as_percent_of_the_mean_size": 13.1, "mean_absolute_difference_in_changes_between_members_as_percent_of_their_mean_size": 2.7}, "CCSD(T) against ωB97M-V": {"on_each_member's_sign": {"agree": 4, "disagree": 0}, "on_each_pair's_order": {"agree": 6, "disagree": 0}, "mean_difference": -0.0075, "mean_absolute_difference_as_percent_of_the_mean_size": 5.8, "mean_absolute_difference_in_changes_between_members_as_percent_of_their_mean_size": 6.6}}}]}